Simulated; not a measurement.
{"formula": "Tl2VCl4", "space_group": "I4/mmm", "property": "effective masses", "method": {"name": "r²SCAN+U+rVV10 without spin–orbit coupling or phonons, as the bare bands' conductivity masses, averaged over each edge's carriers at 300 K", "program": "The DFT code and BoltzTraP2 26.3.1"}, "notes": ["A carrier's mass is the harmonic mean over directions.", "The distance to the next band is the least at one k-point, among the states within 0.1 eV of the edge.", "Spin–orbit coupling on its heavy atoms can change the masses markedly.", "The moments are held in their order, which a real crystal may have lost at 300 K. Another order, even of nearly the same energy, can halve or double a heavy mass.", "These masses can depend strongly on the U, and with the same U two codes differed by a quarter in one of our tests. Real carriers in such a crystal may hop as small polarons, which are left out.", "The remaining notes are on the crystal's structure and ground state.", "In our tests on five chlorides and bromides, the gap in r²SCAN with a U was up to 1.5 eV too narrow.", "With spin–orbit coupling a gap in r²SCAN+U+rVV10 is usually too narrow, so it needn't be nearer the real one than the gap without.", "r²SCAN+U+rVV10 can choose the wrong magnetic order, or give one to a crystal that really has none."], "caution": "Some of these results are doubtful; see the notes after them.", "structure": {"cell": {"a": 4.897, "c": 15.777}, "sites": [["Tl", "4e", 0, 0, 0.3563], ["V", "2a", 0, 0, 0], ["Cl", "4c", 0, 0.5, 0], ["Cl", "4e", 0, 0, 0.1583]], "relaxed_in": "r²SCAN+U+rVV10 (U = 1 eV on V)", "starting_structure": "a calculated one from the Alexandria database"}, "values": {"electron_mass_mₑ": 0.67, "electron_masses_by_direction_mₑ": {"in the ab plane": 0.45, "along c": 22}, "electron_density_of_states_mass_mₑ": 1.7, "effective_density_of_conduction_states_at_300_K_per_cm3": 5.6e+19, "distance_to_the_next_conduction_band_of_its_spin_eV": 0.03, "hole_mass_mₑ": 7.6, "hole_masses_by_direction_mₑ": {"in the ab plane": 5.4, "along c": 45}, "hole_density_of_states_mass_mₑ": 9.8, "effective_density_of_valence_states_at_300_K_per_cm3": 7.8e+20, "distance_to_the_next_valence_band_of_its_spin_eV": 0.0}, "ground_state": {"method": "r²SCAN+U+rVV10", "program": "dft", "energy_above_hull_meV_per_atom": 26, "magnetic_order": "antiferromagnetic"}, "notes_on_the_results": {"notes": ["The magnetic cell is twice as large as the crystal's primitive cell. That folds the bands, so the next band can be the same one, brought from another wavevector."], "on_the_method": {"known_error": "We have no test on magnets or on bands as narrow as its holes', whose masses depend strongly on the functional and the U, and whose real carriers often hop as small polarons."}}, "run_times": {"this_property": ["r²SCAN+U+rVV10 single point with band energies, 6 runs (14 atoms, 120 k-points, spin-polarised): from 18 s (bands at 76 k-points) to 78 s (bands at 320 k-points) on 16 vCPUs (Intel Xeon), summing to 4.9 min.", "BoltzTraP2, band interpolation and Boltzmann transport (14 atoms, 12 bands, 535 irreducible k-points): 13 s on 4 vCPUs (Intel Xeon).", "Together these used 80 vCPU-minutes."]}}